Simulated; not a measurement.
{"formula": "HgCdAsBr", "space_group": "Pmma", "property": "infrared spectrum", "method": {"name": "r²SCAN+rVV10, from the harmonic vibrations at Γ and the Born charges, with the response to a field in r²SCAN", "program": "dft", "known_error": "In our tests of r²SCAN on 200 measured infrared and Raman lines of 41 crystals, half of the frequencies were within 1.6% and nine in ten within 7%, soft ones worst, but no intensity was compared with a measurement."}, "notes": ["By symmetry, the optical modes are 7Ag + 2B1g + 7B2g + 5B3g, seen in Raman spectra alone; 8B1u + 5B2u + 8B3u, seen in infrared spectra alone; and 3Au, seen in neither.", "Only a few kinds of bond are examined in naming a mode's motion, so it may also stretch others.", "The lines are at their harmonic, transverse frequencies. Stability away from Γ wasn't calculated. Intensities are areas, averaged over directions and for a mole of the formula as it's written. A relative one has the largest as 100, and is null where symmetry forbids the line. Brackets give the direction of the field that is absorbed. Only the main shares of the kinetic energy are given.", "The values leave out spin–orbit coupling.", "The remaining notes are on the crystal's structure and ground state.", "The gap in r²SCAN+rVV10 is typically 20 to 30% too narrow, by our tests."], "caution": "Some of these results are doubtful; see the notes after them.", "values": {"infrared_active_lines": 21, "strongest_line_cm-1": 242, "its_intensity_km_per_mol": 80.3, "total_intensity_km_per_mol": 358, "highest_polar_longitudinal_frequency_cm-1": 253, "lines": [{"frequency_cm-1": 21, "symmetry": "Au", "relative_intensity": null, "raman_active": false, "kinetic_energy": "Cd 43%, Hg 33%, As 24%"}, {"frequency_cm-1": 24, "symmetry": "B2g", "relative_intensity": null, "raman_active": true, "kinetic_energy": "Cd 44%, Hg 22%, Br 17%"}, {"frequency_cm-1": 24, "symmetry": "B3u (∥ a)", "relative_intensity": 0, "raman_active": false, "kinetic_energy": "Hg 45%, As 28%, Cd 20%"}, {"frequency_cm-1": 25, "symmetry": "B3g", "relative_intensity": null, "raman_active": true, "kinetic_energy": "Cd 38%, Hg 30%, As 23%"}, {"frequency_cm-1": 26, "symmetry": "B1g", "relative_intensity": null, "raman_active": true, "kinetic_energy": "Cd 64%, As 36%"}, {"frequency_cm-1": 33, "symmetry": "B3u (∥ a)", "relative_intensity": 0, "raman_active": false, "kinetic_energy": "Cd 53%, Hg 24%"}, {"frequency_cm-1": 34, "symmetry": "B1u (∥ c)", "relative_intensity": 0, "raman_active": false, "kinetic_energy": "Hg 75%, Cd 18%"}, {"frequency_cm-1": 40, "symmetry": "B2g", "relative_intensity": null, "raman_active": true, "kinetic_energy": "Cd 70%, Br 24%"}, {"frequency_cm-1": 44, "symmetry": "Ag", "relative_intensity": null, "raman_active": true, "kinetic_energy": "Cd 58%, Br 40%"}, {"frequency_cm-1": 47, "symmetry": "B2u (∥ b)", "relative_intensity": 12, "raman_active": false, "kinetic_energy": "Hg 61%, Br 26%"}, {"frequency_cm-1": 50, "symmetry": "B3g", "relative_intensity": null, "raman_active": true, "kinetic_energy": "Br 83%"}, {"frequency_cm-1": 50, "symmetry": "B1u (∥ c)", "relative_intensity": 0, "raman_active": false, "kinetic_energy": "Hg 47%, As 21%, Cd 20%"}, {"frequency_cm-1": 50, "symmetry": "Ag", "relative_intensity": null, "raman_active": true, "kinetic_energy": "Hg 98%"}, {"frequency_cm-1": 51, "symmetry": "B2u (∥ b)", "relative_intensity": 7, "raman_active": false, "kinetic_energy": "Br 95%"}, {"frequency_cm-1": 57, "symmetry": "B3g", "relative_intensity": null, "raman_active": true, "kinetic_energy": "Br 49%, Hg 30%"}, {"frequency_cm-1": 59, "symmetry": "B3u (∥ a)", "relative_intensity": 0, "raman_active": false, "kinetic_energy": "Hg 65%, Cd 22%"}, {"frequency_cm-1": 62, "symmetry": "Au", "relative_intensity": null, "raman_active": false, "kinetic_energy": "Hg 66%, Cd 24%"}, {"frequency_cm-1": 62, "symmetry": "B2u (∥ b)", "relative_intensity": 11, "raman_active": false, "kinetic_energy": "Hg 45%, Cd 24%, Br 22%"}, {"frequency_cm-1": 62, "symmetry": "B3g", "relative_intensity": null, "raman_active": true, "kinetic_energy": "Br 58%, Hg 38%"}, {"frequency_cm-1": 68, "symmetry": "B1u (∥ c)", "relative_intensity": 7, "raman_active": false, "kinetic_energy": "Hg 81%"}, {"frequency_cm-1": 69, "symmetry": "B2u (∥ b)", "relative_intensity": 1, "raman_active": false, "kinetic_energy": "Hg 48%, Br 40%"}, {"frequency_cm-1": 84, "symmetry": "Ag", "relative_intensity": null, "raman_active": true, "kinetic_energy": "Cd 60%, Br 36%"}, {"frequency_cm-1": 87, "symmetry": "B2g", "relative_intensity": null, "raman_active": true, "kinetic_energy": "Hg 39%, Br 30%, Cd 17%"}, {"frequency_cm-1": 90, "symmetry": "B1u (∥ c)", "relative_intensity": 1, "raman_active": false, "kinetic_energy": "Cd 57%, Br 34%"}, {"frequency_cm-1": 92, "symmetry": "B3u (∥ a)", "relative_intensity": 8, "raman_active": false, "kinetic_energy": "Hg 46%, Br 26%"}, {"frequency_cm-1": 106, "symmetry": "B3u (∥ a)", "relative_intensity": 49, "raman_active": false, "kinetic_energy": "Br 74%, Cd 24%"}, {"frequency_cm-1": 107, "symmetry": "B2g", "relative_intensity": null, "raman_active": true, "kinetic_energy": "Br 75%, Cd 23%"}, {"frequency_cm-1": 119, "symmetry": "B1u (∥ c)", "relative_intensity": 44, "raman_active": false, "kinetic_energy": "Br 59%, Cd 36%"}, {"frequency_cm-1": 120, "symmetry": "Ag", "relative_intensity": null, "raman_active": true, "kinetic_energy": "Br 60%, Cd 39%"}, {"frequency_cm-1": 134, "symmetry": "B3u (∥ a)", "relative_intensity": 89, "raman_active": false, "kinetic_energy": "Br 55%, Cd 44%"}, {"frequency_cm-1": 145, "symmetry": "B2g", "relative_intensity": null, "raman_active": true, "kinetic_energy": "Br 50%, Cd 46%"}, {"frequency_cm-1": 150, "symmetry": "Ag", "relative_intensity": null, "raman_active": true, "kinetic_energy": "Br 61%, Cd 39%"}, {"frequency_cm-1": 157, "symmetry": "B1u (∥ c)", "relative_intensity": 50, "raman_active": false, "kinetic_energy": "Br 60%, Cd 37%"}, {"frequency_cm-1": 172, "symmetry": "B2g", "relative_intensity": null, "raman_active": true, "kinetic_energy": "As 96%", "motion": "stretches Hg–As"}, {"frequency_cm-1": 176, "symmetry": "Ag", "relative_intensity": null, "raman_active": true, "kinetic_energy": "As 99%", "motion": "stretches Hg–As"}, {"frequency_cm-1": 207, "symmetry": "Ag", "relative_intensity": null, "raman_active": true, "kinetic_energy": "As 96%", "motion": "stretches Hg–As"}, {"frequency_cm-1": 212, "symmetry": "B1u (∥ c)", "relative_intensity": 6, "raman_active": false, "kinetic_energy": "As 93%", "motion": "stretches Hg–As"}, {"frequency_cm-1": 222, "symmetry": "B3u (∥ a)", "relative_intensity": 2, "raman_active": false, "kinetic_energy": "As 56%, Hg 44%", "motion": "stretches Hg–As"}, {"frequency_cm-1": 228, "symmetry": "B1u (∥ c)", "relative_intensity": 16, "raman_active": false, "kinetic_energy": "As 60%, Hg 37%", "motion": "stretches Hg–As"}, {"frequency_cm-1": 231, "symmetry": "B1g", "relative_intensity": null, "raman_active": true, "kinetic_energy": "As 64%, Cd 36%", "motion": "stretches Cd–As"}, {"frequency_cm-1": 236, "symmetry": "Au", "relative_intensity": null, "raman_active": false, "kinetic_energy": "As 66%, Cd 34%", "motion": "stretches Cd–As"}, {"frequency_cm-1": 238, "symmetry": "B3g", "relative_intensity": null, "raman_active": true, "kinetic_energy": "As 66%, Cd 33%", "motion": "stretches Cd–As"}, {"frequency_cm-1": 242, "symmetry": "B2u (∥ b)", "relative_intensity": 100, "raman_active": false, "kinetic_energy": "As 68%, Cd 31%", "motion": "stretches Cd–As"}, {"frequency_cm-1": 243, "symmetry": "B2g", "relative_intensity": null, "raman_active": true, "kinetic_energy": "As 66%, Hg 33%", "motion": "stretches Hg–As"}, {"frequency_cm-1": 246, "symmetry": "B3u (∥ a)", "relative_intensity": 42, "raman_active": false, "kinetic_energy": "As 68%, Hg 31%", "motion": "stretches Hg–As"}]}, "structure": {"cell": {"a": 10.923, "b": 4.72, "c": 9.442}, "sites": [["Hg", "2a", 0, 0, 0], ["Hg", "2e", 0.25, 0, 0.2679], ["Cd", "4j", 0.0747, 0.5, 0.7146], ["As", "4i", 0.0215, 0, 0.2652], ["Br", "2f", 0.25, 0.5, 0.5108], ["Br", "2f", 0.25, 0.5, 0.9325]], "relaxed_in": "r²SCAN+rVV10", "starting_structure": "a calculated one from the Materials Project"}, "ground_state": {"method": "r²SCAN+rVV10", "program": "dft", "energy_above_hull_meV_per_atom": 27, "magnetic_order": "none"}, "notes_on_the_results": {"notes": ["The second strongest line, at 134 cm⁻¹, is 89% as strong as the strongest, so a small error could make them change places.", "The Born charges, as means over directions and each element's atoms, are 1.04 for Hg, 2.13 for Cd, −1.36 for As and −1.80 for Br. A line's dipole needn't follow from the mean Born charges, since their principal values run from 0.14 to 2.35 for Hg, from 1.45 to 2.53 for Cd, from −1.64 to −1.09 for As and from −2.62 to −1.06 for Br."]}, "run_times": {"this_property": ["r²SCAN+rVV10 finite-difference Γ-point phonons with their ground state (16 atoms, 36 k-points): 98 s on 16 vCPUs (AMD EPYC).", "r²SCAN DFPT permittivity and Born charges with their ground state (16 atoms, 36 k-points, 200-point k-mesh for the density and further k-points of its own for the field's response): 2.8 min on 16 vCPUs (AMD EPYC).", "Together these used 71 vCPU-minutes."]}}